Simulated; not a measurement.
{"formula": "Na2Mn3Br8", "space_group": "R-3m", "property": "effective masses", "method": {"name": "r²SCAN+U+rVV10 without spin–orbit coupling or phonons, as the bare bands' conductivity masses, averaged over each edge's carriers at 300 K", "program": "The DFT code and BoltzTraP2 26.3.1", "known_error": "We have no test on magnets, whose masses depend strongly on the functional and the U."}, "notes": ["A carrier's mass is the harmonic mean over directions.", "The distance to the next band is the least at one k-point, among the states within 0.1 eV of the edge.", "Spin–orbit coupling splits a degenerate valence top, and can make the holes' density-of-states mass lighter.", "The moments are held in their order, which a real crystal may have lost at 300 K. Another order, even of nearly the same energy, can halve or double a heavy mass.", "Values are capped at 50 mₑ. A heavier mass is only rough, and the interpolation's noise can make it far too light.", "These masses can depend strongly on the U, and with the same U two codes differed by a quarter in one of our tests. Real carriers in such a crystal may hop as small polarons, which are left out.", "The remaining notes are on the crystal's structure and ground state.", "In our tests on five chlorides and bromides, the gap in r²SCAN with a U was up to 1.5 eV too narrow.", "r²SCAN+U+rVV10 can choose the wrong magnetic order, or give one to a crystal that really has none."], "values": {"electron_mass_mₑ": 2.1, "electron_masses_by_direction_mₑ": {"in the ab plane": 1.4, "along c": "over 50"}, "electron_density_of_states_mass_mₑ": 7.1, "effective_density_of_conduction_states_at_300_K_per_cm3": 4.7e+20, "distance_to_the_next_conduction_band_of_its_spin_eV": 0.0, "hole_mass_mₑ": 2.6, "hole_masses_by_direction_mₑ": {"in the ab plane": 1.7, "along c": "over 50"}, "hole_density_of_states_mass_mₑ": 7.2, "effective_density_of_valence_states_at_300_K_per_cm3": 4.8e+20, "distance_to_the_next_valence_band_of_its_spin_eV": 0.0}, "structure": {"cell": {"a": 7.788, "c": 20.719}, "sites": [["Na", "6c", 0, 0, 0.3379], ["Mn", "9d", 0.5, 0, 0.5], ["Br", "6c", 0, 0, 0.0932], ["Br", "18h", 0.1616, 0.8384, 0.2402]], "relaxed_in": "r²SCAN+U+rVV10 (U = 1.7 eV on Mn)", "starting_structure": "a calculated one, made by putting other elements into a structure from the Materials Project or the Crystallography Open Database and relaxing it with the learned potential PET-OMat"}, "ground_state": {"method": "r²SCAN+U+rVV10", "program": "dft", "energy_above_hull_meV_per_atom": 21, "magnetic_order": "antiferromagnetic"}, "notes_on_the_results": {"notes": ["Electrons: 1.41 mₑ in the ab plane and 870 along c, with a harmonic mean of 2.11. Their density-of-states mass, with all bands and valleys, is 7.09 mₑ. Three bands of one spin meet at the edge, to within 5 meV.", "Holes: 1.74 mₑ in the ab plane and 4400 along c, with a harmonic mean of 2.61. Their density-of-states mass, with all bands and valleys, is 7.18 mₑ. Two bands of one spin meet at the edge, to within 5 meV.", "The magnetic cell is twice as large as the crystal's primitive cell. That folds the bands, so the next band can be the same one, brought from another wavevector."]}, "run_times": {"this_property": ["r²SCAN+U+rVV10 single point with band energies, 8 runs (26 atoms, 64 k-points, spin-polarised): from 14 s (bands at 1 k-point) to 2.2 min (bands at 244 k-points) on 16 vCPUs, summing to 11 min.", "BoltzTraP2, band interpolation and Boltzmann transport (26 atoms, 20 bands, 318 irreducible k-points): 4 s on 4 vCPUs (AMD EPYC).", "Together these used 3.0 vCPU-hours."]}}